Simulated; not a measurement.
{"formula": "SrGa4O7", "space_group": "C2/c", "property": "dielectric response", "method": {"name": "r²SCAN perturbation theory, at 0 K", "program": "dft", "known_error": "In our tests against measurements, in r²SCAN, electronic permittivities of main-group and closed-shell compounds were typically 4% too high (65 crystals), and static ones under 20 were 4% off (85, mostly measured at room temperature)."}, "notes": ["The indices and the reflectance, at normal incidence, hold well below the gap and above the vibrations, and the polarisability is by Clausius and Mossotti's relation. A single permittivity is a mean over directions, and the single index and the reflectance follow from the mean electronic permittivity. The principal indices are listed lowest first, and the birefringence is their spread.", "Tensors have x along a and y in the plane of a and b, and a Born tensor is that of the atom at its site's listed position, with a row for each direction of the field. An element's sites are numbered in the structure's order.", "The listed frequencies are harmonic, at Γ and transverse, with each degenerate set given once. Stability away from Γ wasn't calculated.", "The remaining notes are on the crystal's structure and ground state.", "The gap in r²SCAN is typically 20 to 30% too narrow, by our tests."], "values": {"static_permittivity": 9.47, "electronic_permittivity": 3.11, "ionic_permittivity": 6.35, "refractive_index": 1.76, "principal_refractive_indices": [1.748, 1.758, 1.787], "birefringence": 0.039, "reflectance_below_the_gap": 0.076, "electronic_polarisability_Å3_per_formula_unit": 16.8, "static_permittivity_tensor": [[8.53, 0, 1.41], [0, 7.17, 0], [1.41, 0, 12.7]], "electronic_permittivity_tensor": [[3.07, 0, 0.04], [0, 3.09, 0], [0.04, 0, 3.18]], "born_charges_e": [{"site": "Sr", "mean": 2.45, "tensor": [[2.28, 0, 0.1], [0, 2.48, 0], [0.14, 0, 2.6]]}, {"site": "Ga1", "mean": 2.78, "tensor": [[2.76, -0.13, -0.03], [0.02, 2.7, 0.15], [-0.04, -0.18, 2.89]]}, {"site": "Ga2", "mean": 2.72, "tensor": [[2.64, -0.26, 0.08], [-0.11, 2.69, -0.31], [0.08, 0.05, 2.82]]}, {"site": "O1", "mean": -1.93, "tensor": [[-2.42, 0, -0.12], [0, -1.74, 0], [-0.13, 0, -1.63]]}, {"site": "O2", "mean": -1.92, "tensor": [[-1.77, 0.03, 0.34], [0.05, -1.72, 0.35], [0.32, 0.38, -2.28]]}, {"site": "O3", "mean": -1.88, "tensor": [[-1.28, 0.23, -0.21], [0.22, -2.62, 0.03], [-0.22, -0.01, -1.74]]}, {"site": "O4", "mean": -1.96, "tensor": [[-2.28, 0.43, -0.17], [0.37, -1.42, -0.27], [-0.15, -0.21, -2.18]]}], "infrared_active_frequencies_cm-1": [89, 112, 117, 135, 139, 150, 157, 182, 184, 197, 199, 221, 245, 245, 275, 284, 287, 311, 364, 445, 463, 483, 486, 559, 574, 637, 647, 652, 682, 748, 773, 811, 828], "permittivity_that_each_adds": [0.53, 1.37, 0.39, 0.46, 0.01, 0.49, 0.02, 0.75, 0.04, 0.0, 0.0, 0.11, 0.22, 0.03, 0.08, 0.02, 0.08, 0.04, 0.07, 0.39, 0.07, 0.17, 0.23, 0.02, 0.18, 0.05, 0.25, 0.0, 0.12, 0.1, 0.01, 0.05, 0.0], "other_optical_frequencies_cm-1": [74, 81, 87, 97, 117, 122, 132, 133, 143, 160, 183, 193, 201, 236, 248, 267, 267, 288, 298, 309, 337, 382, 482, 484, 497, 500, 513, 576, 623, 652, 671, 687, 735, 752, 809, 825], "highest_polar_longitudinal_frequency_cm-1": 854}, "structure": {"cell": {"a": 13.488, "b": 9.214, "c": 5.712, "beta": 105.81}, "sites": [["Sr", "4e", 0, 0.1869, 0.25], ["Ga", "8f", 0.1195, 0.4396, 0.7595], ["Ga", "8f", 0.1684, 0.0881, 0.7971], ["O", "4e", 0, 0.4651, 0.25], ["O", "8f", 0.1163, 0.0456, 0.053], ["O", "8f", 0.1205, 0.2576, 0.6466], ["O", "8f", 0.1887, 0.4375, 0.0946]], "relaxed_in": "r²SCAN", "starting_structure": "a measured one from the Crystallography Open Database"}, "ground_state": {"method": "r²SCAN", "program": "dft", "energy_above_hull_meV_per_atom": 4, "magnetic_order": "none"}, "notes_on_the_results": {"notes": ["Of the 6.35 that the ions add to the mean permittivity, 1.37 comes from the vibration at 112 cm⁻¹ (kinetic energy 78% O and 18% Ga), 0.75 from that at 182 cm⁻¹ (67% O and 31% Ga) and 0.53 from that at 89 cm⁻¹ (40% O, 39% Ga and 20% Sr). The polar vibrations' mean frequency, weighted by what each adds and taken over inverse squares, is 147 cm⁻¹.", "The lowest optical vibration's kinetic energy is 41% O, 35% Ga and 24% Sr, and the highest one's 92% O.", "The structure's symmetry forbids piezoelectricity."]}, "run_times": {"this_property": ["r²SCAN DFPT Γ-point phonons, permittivity and Born charges with their ground state (24 atoms, 32 k-points, 192-point k-mesh for the field's response in a reduced basis): 9.1 min on 16 vCPUs (AMD EPYC)."]}}